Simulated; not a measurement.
{"formula": "K2Mg2Nb4O13", "space_group": "C2/m", "property": "electric field gradients and quadrupole couplings", "method": {"name": "r²SCAN", "program": "dft", "known_error": "In our tests on 74 crystals, 83 quadrupole couplings of various elements lay typically 10% from the measured ones, and within 25% four times in five, though small ones can be far off."}, "notes": ["The gradients are for atoms at rest. Vzz is the tensor's principal value of largest size. A coupling is the size of eQVzz/h, for the isotope's tabulated quadrupole moment Q (Stone, IAEA, INDC(NDS)-0833, 2021). A site's number counts its element's sites in the structure's order.", "The remaining notes are on the crystal's structure and ground state.", "In a wide-gap oxide of Ti, V, Nb, Ta, Mo or W, the gap in r²SCAN is typically 0 to 15% below the measured edge of absorption, by our tests."], "caution": "Some of these results are doubtful; see the notes after them.", "values": {"sites": {"K": {"Vzz_1e21_V_per_m2": 2.06, "asymmetry": 0.81, "isotope": "39K", "quadrupole_coupling_size_MHz": 3.01, "highest_NQR_line_MHz": 1.66}, "Mg": {"Vzz_1e21_V_per_m2": -1.1, "asymmetry": 0.71, "isotope": "25Mg", "quadrupole_coupling_size_MHz": 5.28, "highest_NQR_line_MHz": 1.46}, "Nb1": {"Vzz_1e21_V_per_m2": 5.07, "asymmetry": 0.69, "Vzz_axis": "towards a neighbouring O", "isotope": "93Nb", "quadrupole_coupling_size_MHz": 39.2, "highest_NQR_line_MHz": 6.28}, "Nb2": {"Vzz_1e21_V_per_m2": -12.7, "asymmetry": 0.17, "Vzz_axis": "at 51° to its shortest bond (to O)", "isotope": "93Nb", "quadrupole_coupling_size_MHz": 98.3, "highest_NQR_line_MHz": 16.3}, "O1": {"Vzz_1e21_V_per_m2": -3.23, "asymmetry": 0.53, "isotope": "17O", "quadrupole_coupling_size_MHz": 2.0, "highest_NQR_line_MHz": 0.571}, "O2": {"Vzz_1e21_V_per_m2": -2.63, "asymmetry": 0.57, "isotope": "17O", "quadrupole_coupling_size_MHz": 1.63, "highest_NQR_line_MHz": 0.462}, "O3": {"Vzz_1e21_V_per_m2": -2.66, "asymmetry": 0.94, "isotope": "17O", "quadrupole_coupling_size_MHz": 1.64, "highest_NQR_line_MHz": 0.439}, "O4": {"Vzz_1e21_V_per_m2": 0.92, "asymmetry": 0.66, "isotope": "17O", "quadrupole_coupling_size_MHz": 0.57, "highest_NQR_line_MHz": 0.159}, "O5": {"Vzz_1e21_V_per_m2": -1.99, "asymmetry": 0.89, "isotope": "17O", "quadrupole_coupling_size_MHz": 1.23, "highest_NQR_line_MHz": 0.332}, "O6": {"Vzz_1e21_V_per_m2": 3.99, "asymmetry": 0.79, "isotope": "17O", "quadrupole_coupling_size_MHz": 2.47, "highest_NQR_line_MHz": 0.676}, "O7": {"Vzz_1e21_V_per_m2": -3.0, "asymmetry": 0.55, "isotope": "17O", "quadrupole_coupling_size_MHz": 1.86, "highest_NQR_line_MHz": 0.53}}}, "structure": {"cell": {"a": 15.878, "b": 3.893, "c": 9.477, "beta": 99.41}, "sites": [["K", "4i", 0.4466, 0, 0.2468], ["Mg", "4i", 0.2374, 0, 0.7645], ["Nb", "4i", 0.1211, 0, 0.0808], ["Nb", "4i", 0.1632, 0, 0.4314], ["O", "2a", 0, 0, 0], ["O", "4i", 0.0671, 0, 0.2997], ["O", "4i", 0.1312, 0, 0.6069], ["O", "4i", 0.1652, 0, 0.9179], ["O", "4i", 0.2268, 0, 0.2406], ["O", "4i", 0.2994, 0, 0.5673], ["O", "4i", 0.3702, 0, 0.887]], "relaxed_in": "r²SCAN", "starting_structure": "a calculated one from the Open Quantum Materials Database"}, "ground_state": {"method": "r²SCAN", "program": "dft", "energy_above_hull_meV_per_atom": 12, "magnetic_order": "none"}, "notes_on_the_results": {"notes": ["By Löwdin's projections, Nb1's d orbitals hold 3.08 electrons, and dxy + dx²−y² − (dxz + dyz)/2 − dz² is −0.12, with z along the axis of Vzz; Nb2's d orbitals hold 3.11 electrons, and dxy + dx²−y² − (dxz + dyz)/2 − dz² is −0.17, with z along the axis of Vzz. These counts move charge from anions to cations, so they compare only between sites with like neighbours, and to about 0.03 electron. A positive imbalance makes Vzz more positive, but uneven p orbitals, which aren't counted, often outweigh it.", "Where the asymmetry is near 1, Vzz's sign and axis say little."]}, "run_times": {"this_property": ["r²SCAN single point with electric field gradients (21 atoms, 144 k-points): 11 s on 16 vCPUs (Intel Xeon).", "r²SCAN single point (21 atoms, 144 k-points): 19 s on 16 vCPUs (Intel Xeon).", "Together these used 8.0 vCPU-minutes."]}}